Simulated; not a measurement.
{"formula": "CsPbBr3", "space_group": "Pnma", "property": "the electronic and static permittivities, Born charges and optical vibrations at Γ", "method": {"name": "the dielectric response, starting from the crystal as relaxed in PBE", "program": "our DFT code", "run_in": "PBE", "as_run": ["Our DFT code calculated the response to a field and the vibrations at Γ by perturbation theory in PBE, for the relaxed crystal."], "by_quantity": ["birefringence: PBE, of the electrons alone, at long wavelengths; in size", "refractive index: PBE, of the electrons alone, at long wavelengths"], "in_general": "Perturbation theory gives the electronic permittivity and, except in most magnets, the Born charges. Where it can't take the ground state's functional, another stands in. Harmonic vibrations give the ions' part. Against measurements, r²SCAN's electronic permittivity was typically 5% off (HSE06's 2%), at worst 31% high or 66% low, and the top frequency 3%. Across 120 crystals, r²SCAN's static permittivity was typically 4% off below 20, and 21% above. Our DFT code gives the electrons' response and force constants. A repeat uses VASP. Our own scripts take slopes where runs give only forces or Berry phases, impose symmetry and sum rules, find the modes, and apply Gonze and Lee's formulas."}, "notes": ["Our DFT code calculated the response to a field and the vibrations at Γ by perturbation theory in PBE, for the relaxed crystal."], "caution": "Some of these results are doubtful; see the notes after them.", "structure": {"cell": {"a": 8.528, "b": 11.889, "c": 8.269}, "sites": [["Cs", "4c", 0.0572, 0.25, 0.4839], ["Pb", "4a", 0, 0, 0], ["Br", "4c", 0.4853, 0.25, 0.5744], ["Br", "8d", 0.2074, 0.5386, 0.705]], "relaxed_in": "PBE", "starting_structure": "a measured one from the Crystallography Open Database"}, "values": {"electronic_permittivity": 4.23, "static_permittivity": 28.0, "refractive_index": 2.056, "birefringence": 0.024, "lowest_optical_vibration_at_Γ_in_cm⁻¹": 18, "highest_vibration_at_Γ_without_the_longitudinal_shift_in_cm⁻¹": 143, "highest_vibration_at_Γ_with_the_longitudinal_shift_in_cm⁻¹": 143}, "notes_on_the_results": {"notes": ["Electronic permittivity ε∞, with the ions held: 4.25 along a, 4.26 along b and 4.17 along c, with a mean of 4.23. Well below the gap and above the vibrations, the mean gives a refractive index of 2.056, and the birefringence is 0.024.", "Born charges in e, as means over directions: Cs +1.29, Pb +3.97, Br1 −1.76 (principal values −3.74, −0.83 and −0.71), Br2 −1.75 (principal values −3.67, −0.80 and −0.78).", "Static permittivity, with the ions free and the cell held: 29.5 along a, 27.4 along b and 27.2 along c, with a mean of 28.0. Of the 23.8 that the ions add to the mean, 4.96 comes from the vibration at 54 cm⁻¹ (kinetic energy 64% Br, 23% Cs and 13% Pb), 3.43 from that at 46 cm⁻¹ (61% Br, 20% Pb and 19% Cs) and 2.52 from that at 55 cm⁻¹ (61% Br and 32% Cs). The lowest vibration that adds 0.1 or more is at 24 cm⁻¹ (55% Pb and 43% Br), and adds 0.32. The polar vibrations' mean frequency, weighted by what each adds and taken over inverse squares, is 48 cm⁻¹.", "Optical vibrations at Γ, without the longitudinal shift, run from 18 to 143 cm⁻¹, and number 57. The lowest one's kinetic energy is 42% Br, 31% Pb and 27% Cs, and the highest one's 100% Br. With the field that a long polar wave brings, the polar vibrations reach 138 cm⁻¹ at most, so the highest frequency is still the 143 of one that isn't polar.", "The lowest frequency is too near zero to tell whether the crystal would distort, since for such a vibration a real one under 20 cm⁻¹ can't be told from an imaginary one."], "on_the_method": {"caveats": ["The lowest frequency is too near zero to tell whether the crystal would distort, since for such a vibration a real one under 20 cm⁻¹ can't be told from an imaginary one."]}}, "run_times": {"this_calculation": ["Our DFT code, PBE DFPT Γ-point phonons, permittivity and Born charges with their ground state (20 atoms, 24 k-points, 384-point k-mesh for the field's response in a reduced basis): 13 min on 16 vCPUs (AMD EPYC)."]}}